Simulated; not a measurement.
{"formula": "Y3MgRh2", "space_group": "P4/mmm", "property": "orbital make-up of the electronic states", "method": {"name": "r²SCAN, with Löwdin's projections of the states", "program": "our DFT code", "known_error": "In our tests on 61 crystals, our DFT code and VASP agreed within 0.05 eV on a centre and 1 point on a share nine times in ten, but another choice of orbitals often changes a share by 10 to 60% of itself, and typically moves a centre by 0.1 eV, or by 0.3 for an early metal's d and 0.7 for a metal's p."}, "notes": ["Our DFT code projects the states on free atoms' orbitals, made orthogonal by Löwdin's method, and our own script averages over energy, so counts and shares are approximate.", "A shell's centre is the mean energy of the middle 80% of its filled states, over all its element's atoms, and its marks are the means around their 10% and 90% points. Its count includes its share of the bonds, so a formally empty shell has one too.", "Energies are from the Fermi level, and states are counted down to −12 eV, or −17 for Y 4d. A shell may have gaps between its marks, so its centre is a mean and needn't be a level. Weight in a distant band can pull a mark far out, and the centre too.", "Densities of states are of both spins, and are converged to about 5%, except beside narrow peaks and in dips. Those at the Fermi level are averaged over about 0.1 eV, so beside a steep edge they take in its tail.", "The rest of the states lies in shells that aren't named, such as most elements' outer s, or in no orbital, as between the atoms. Most metals' empty p shells aren't projected on, so their neighbours' counts and shares take in part of that weight.", "The d shell of Y is wide enough to take in part of the neighbours' states, so its weight in the filled states and at the Fermi level can be too high."], "structure": {"cell": {"a": 3.473, "c": 11.248}, "sites": [["Y", "1a", 0, 0, 0], ["Y", "2g", 0, 0, 0.2961], ["Mg", "1d", 0.5, 0.5, 0.5], ["Rh", "2h", 0.5, 0.5, 0.1544]], "relaxed_in": "r²SCAN", "starting_structure": "a calculated one from the Alexandria database"}, "values": {"filled_shells": {"Y 4d": {"electrons_per_atom": 2.1, "centre_eV": -2.1, "lower_mark_eV": -3.6, "upper_mark_eV": -0.4}, "Rh 4d": {"electrons_per_atom": 8.4, "centre_eV": -2.45, "lower_mark_eV": -3.4, "upper_mark_eV": -1.4}}, "states_at_the_fermi_level_per_eV_per_atom": 0.56, "mean_states_per_eV_per_atom_in_ranges_from_the_fermi_level": {"−1.5 to 0 eV": 0.54, "−0.3 to 0 eV": 0.59, "0 to 0.3 eV": 0.58, "0 to 1.5 eV": 0.72}, "shares_at_the_fermi_level_percent": {"Y 4d": 49, "Rh 4d": 28, "the rest": 23}, "states_at_the_fermi_level_per_eV_per_atom_of_its_element": {"Y 4d": 0.55, "Rh 4d": 0.48}}, "ground_state": {"method": "r²SCAN", "program": "our DFT code", "energy_above_hull_meV_per_atom": 47, "magnetic_order": "none"}, "notes_on_the_results": {"notes": ["Within 1.5 eV of the Fermi level the density of states, per eV and atom and averaged over about 0.1 eV, is highest (0.93) at +0.75 eV. Within 1.5 eV of the Fermi level it is lowest (0.36) at −0.85 eV."]}, "run_times": {"this_property": ["Our DFT code, r²SCAN single point with density of states (6 atoms, 400 k-points, 2,166-point k-mesh for the density of states): 33 s on 4 vCPUs (AMD EPYC)."]}}